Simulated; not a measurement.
{"formula": "Ca3Cu2O4Br2", "space_group": "I4/mmm", "property": "magnetic ground state among collinear orders", "method": {"name": "r²SCAN+U+rVV10 (U = 3 eV on Cu)", "program": "dft", "known_error": "It can choose the wrong order, or give one to a crystal that really has none, and on three antiferromagnets of divalent Cu in our tests, r²SCAN with a U made the strongest coupling 1.3 to 1.9 times the measured one. Its competing phases and elements may have used one too. Put on one zero, their energies agreed within 0.13 meV per atom in nine of ten, but about one magnetic run in fifty ended in another state."}, "notes": ["The moments are spins alone, and a site's is that within a sphere whose radius is about 0.4 of its atom's shortest bond.", "In our tests on ten oxides and oxychlorides of divalent Cu, the gap in r²SCAN with a U missed measured ones by 0.4 eV on average, and was from 1.0 too narrow to 0.4 too wide."], "caution": "Some of these results are doubtful; see the notes after them.", "values": {"magnetic_order": "antiferromagnetic", "kind_of_order_is_decided_in_this_method": true, "net_moment_μB_per_formula_unit": 0.0, "site_moments_μB": {"Cu": [0.57, -0.57]}, "list_of_orders": [{"order": "the ground state's order (spins opposed in all of the Cu–Cu pairs at 3.07 Å, all at 3.85 Å and half at 9.03 Å)", "energy_meV_per_magnetic_atom": -177}, {"order": "spins opposed in none of the Cu–Cu pairs at 3.07 Å, all at 3.85 Å and half at 9.03 Å", "energy_meV_per_magnetic_atom": -174}, {"order": "spins opposed in none of the Cu–Cu pairs at 3.07 Å, half at 3.85 Å and half at 9.03 Å", "energy_meV_per_magnetic_atom": -67}, {"order": "parallel spins (0.3 μB on Cu)", "energy_meV_per_magnetic_atom": 0}]}, "structure": {"cell": {"a": 3.849, "c": 23.355}, "sites": [["Ca", "2a", 0, 0, 0], ["Ca", "4e", 0, 0, 0.1326], ["Cu", "4e", 0, 0, 0.4338], ["O", "8g", 0, 0.5, 0.0676], ["Br", "4e", 0, 0, 0.3077]], "relaxed_in": "r²SCAN+U+rVV10 (U = 3 eV on Cu)", "starting_structure": "a calculated one from the Materials Project"}, "ground_state": {"method": "r²SCAN+U+rVV10", "program": "dft", "energy_above_hull_meV_per_atom": 0}, "notes_on_the_results": {"notes": ["By their coarse meshes of k-points, the list's energies can be several meV off.", "Spins are opposed in all of the Cu–Cu pairs at 3.09 Å and in all at 3.85 Å. The pairs that O bridges at over 140° are Cu–O–Cu at 3.85 Å (178°), all opposed.", "This is the lowest state found from nine collinear starts. The list's distances and energies, per Cu, are from rougher runs with fewer k-points, on the structure relaxed from parallel spins. With the two compared states relaxed and with the full k-points, this state lies 174 meV per Cu below parallel spins. The list leaves out further states, from +0.1 up. In the list, the state at 0 is a metal.", "The electrons with a U may settle in several states, and this is the lowest that a search found in this cell. A run that starts from free atoms' orbitals, with high parallel spins, ends instead in a metal. That lies 5 meV per atom above the lowest state that a search of the orbitals finds, with both on a starting guess that a learned potential had relaxed and DFT hadn't."]}}